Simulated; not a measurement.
{"formula": "Sc3AsS", "space_group": "Pnma", "property": "plasma frequency and Fermi velocity", "method": {"name": "r²SCAN", "program": "The DFT code and BoltzTraP2 26.3.1", "known_error": "In our tests on 28 metals, its plasma frequencies missed the measured ones by 13% in the median and were mostly too high, most of all in the magnets Fe and FeSn, at 1.7 and 2.6 times the measured."}, "notes": ["BoltzTraP2 interpolated the bands from 1139 irreducible k-points. The sums over the Fermi surface are at 300 K, without spin–orbit coupling. The plasma frequency is Drude's, unscreened. All electrons are taken to have one mean free path λ, which isn't calculated. Correlations that make electrons heavier are left out.", "These are the figures of the magnetic order that is given, and can change much with that order."], "caution": "The crystal's structure or ground state is in some doubt; see the notes after the results.", "structure": {"cell": {"a": 7.128, "b": 3.784, "c": 14.22}, "sites": [["Sc", "4c", -0.0023, 0.25, 0.0992], ["Sc", "4c", 0.1406, 0.25, 0.5639], ["Sc", "4c", 0.3399, 0.25, 0.7766], ["As", "4c", 0.3796, 0.25, 0.2047], ["S", "4c", 0.2526, 0.25, 0.9526]], "relaxed_in": "r²SCAN", "starting_structure": "a calculated one from the Alexandria database"}, "values": {"plasma_frequency_eV": 1.69, "rms_fermi_velocity_1e5_m_per_s": 1.9, "resistivity_times_mean_free_path_1e-16_ohm_m2": 34.5, "lowest_plasma_frequency_eV": 1.19, "highest_plasma_frequency_eV": 1.94, "resistivity_times_mean_free_path_along_best_axis_1e-16_ohm_m2": 27.2, "resistivity_times_mean_free_path_along_worst_axis_1e-16_ohm_m2": 65.1}, "ground_state": {"method": "r²SCAN", "program": "dft", "energy_above_hull_meV_per_atom": 31, "magnetic_order": "antiferromagnetic", "kind_of_order_is_decided_in_this_method": false}, "notes_on_the_results": {"notes": ["The plasma frequency is 1.94 eV along b, 1.84 along a and 1.19 along c, with a root mean square of 1.69. On their own k-mesh, these sums have 0.58 states per eV and atom at the Fermi level.", "The resistivity times λ is 27.2 × 10⁻¹⁶ Ω m² along b, 28.7 along a and 65.1 along c, with a harmonic mean of 34.5.", "The remaining notes are on the crystal's structure and ground state.", "The magnetic order is undecided, since the lowest states are too close to rank with confidence. DFT often gives a metal weak moments that the real one lacks, so this one's may not be real."]}, "run_times": {"this_property": ["r²SCAN single point with band energies, 8 runs (20 atoms, 252 k-points, spin-polarised): from 69 s (bands at 67 k-points) to 2.4 min (bands at 320 k-points) on 16 vCPUs (AMD EPYC), summing to 15 min.", "BoltzTraP2, band interpolation and Boltzmann transport, 4 runs (20 atoms): from 5 s (20 bands, 67 irreducible k-points) to 9 s (20 bands, 1,139 irreducible k-points) on 4 vCPUs (AMD EPYC), summing to 25 s.", "Together these used 4.1 vCPU-hours."]}}